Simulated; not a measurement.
{"formula": "CsBr3", "space_group": "Pnma", "property": "Seebeck coefficient against doping and temperature", "of": {"carriers": "holes"}, "method": {"name": "Boltzmann equation at a constant relaxation time, on HSE06's bands with spin–orbit coupling, as our own script fitted them to its levels and r²SCAN's", "program": "The DFT code and BoltzTraP2 26.3.1", "known_error": "In our only tests with gaps over 1 eV in r²SCAN, on three oxides and TiCoSb, whose gaps reach 2.2 eV, it fell short of all 14 measured coefficients, typically by a third. Our checks add no k-points between the lines that a note describes, so a value can occasionally be off by several times what they show, above all where many bands cross near an edge, as in a supercell."}, "notes": ["Each mass is that of one parabolic band with as many holes and the same conductivity or Seebeck coefficient.", "The values without an axis are for grains of all orientations side by side.", "While one sign of carrier conducts, the coefficient depends on how the relaxation time changes with energy, and not on its length. The second set of values has scattering in proportion to the density of states, which in doped crystals missed measurements by more, nearly always falling short, and sometimes had the wrong sign.", "The highest power factor is sought among the dopings of 10¹⁷ to 10²¹ per cm³ that give the coefficient the carriers' own sign, and leave the Fermi level within 0.5 eV of the gap.", "Doping only moves the Fermi level in the static crystal's bands, which is crude at 10²¹ per cm³. Phonon drag and polarons are left out, and whether the crystal can be so doped or so heated isn't calculated.", "The remaining notes are on the crystal's structure and ground state.", "The gap of a halide in r²SCAN+rVV10 is typically 25 to 35% too narrow, by our tests."], "structure": {"cell": {"a": 9.818, "b": 6.451, "c": 9.57}, "sites": [["Cs", "4c", 0.1837, 0.25, 0.0406], ["Br", "4c", 0.1206, 0.25, 0.5604], ["Br", "4c", 0.3237, 0.25, 0.3778], ["Br", "4c", 0.4361, 0.25, 0.7593]], "relaxed_in": "r²SCAN+rVV10", "starting_structure": "a calculated one from the Materials Project"}, "values": {"net_doping_per_cm3": [1e+18, 1e+19, 1e+20, 1e+21], "seebeck_coefficient_microvolt_per_K": {"300 K": [702, 503, 306, 119], "600 K": [751, 553, 354, 152], "900 K": [773, 574, 375, 173]}, "seebeck_coefficient_with_scattering_by_density_of_states_microvolt_per_K": {"300 K": [656, 458, 263, 88], "600 K": [727, 529, 331, 135], "900 K": [758, 560, 362, 162]}, "seebeck_coefficient_by_axis_microvolt_per_K": {"a": {"300 K": [716, 518, 322, 134], "600 K": [761, 562, 363, 160], "900 K": [776, 578, 379, 174]}, "b": {"300 K": [714, 516, 318, 117], "600 K": [764, 566, 367, 169], "900 K": [807, 609, 410, 216]}, "c": {"300 K": [671, 473, 275, 79], "600 K": [723, 524, 326, 125], "900 K": [754, 555, 356, 156]}}, "conductivity_over_relaxation_time_1e18_per_ohm_m_s": {"300 K": [0.0074, 0.074, 0.73, 6.4], "600 K": [0.0053, 0.053, 0.52, 4.6], "900 K": [0.0038, 0.038, 0.38, 3.4]}, "conductivity_over_relaxation_time_by_axis_1e18_per_ohm_m_s": {"a": {"300 K": [0.014, 0.14, 1.4, 13], "600 K": [0.011, 0.11, 1.1, 10], "900 K": [0.0083, 0.083, 0.82, 7.4]}, "b": {"300 K": [0.001, 0.01, 0.1, 0.94], "600 K": [0.00076, 0.0076, 0.075, 0.67], "900 K": [0.00062, 0.0062, 0.061, 0.57]}, "c": {"300 K": [0.0072, 0.072, 0.7, 4.9], "600 K": [0.004, 0.04, 0.39, 3.0], "900 K": [0.0026, 0.026, 0.25, 2.1]}}, "fermi_level_below_the_valence_band_top_eV": {"300 K": [-0.15, -0.09, -0.03, 0.05], "600 K": [-0.36, -0.24, -0.12, 0.02], "900 K": [-0.58, -0.4, -0.22, -0.03]}, "conductivity_mass_in_electron_masses": {"300 K": [3.8, 3.8, 3.9, 4.4], "600 K": [5.4, 5.4, 5.4, 6.2], "900 K": [7.3, 7.3, 7.4, 8.4]}, "seebeck_mass_in_electron_masses": {"300 K": [5.0, 5.0, 5.0, 4.5], "600 K": [3.7, 3.7, 3.6, 3.1], "900 K": [2.9, 2.9, 2.9, 2.5]}, "highest_power_factor_over_relaxation_time_1e10_W_per_m_K2_s": {"300 K": 10, "600 K": 11, "900 K": 10}, "doping_at_that_power_factor_per_cm3": {"300 K": 5e+20, "600 K": 6e+20, "900 K": 7e+20}, "seebeck_coefficient_at_that_power_factor_microvolt_per_K": {"300 K": 173, "600 K": 194, "900 K": 200}, "gap_of_these_bands_eV": 3.18}, "ground_state": {"method": "r²SCAN+rVV10", "program": "dft", "energy_above_hull_meV_per_atom": 0, "magnetic_order": "none"}, "notes_on_the_results": {"notes": ["The bands are r²SCAN's, corrected by a fit to HSE06's own levels at 35 k-points. Near the edges the fit misses a point that is left out of it by about 4 meV, on average.", "The bands have a gap of 3.18 eV, against a gap of 2.36 eV in r²SCAN with spin–orbit coupling.", "Within 0.3 eV of their top, the valence bands have maxima at Γ (one valley), at the zone-boundary point k = (0, 0.5, 0) (one valley, 0.02 eV lower), at Γ (one valley, 0.24 eV lower) and at the zone-boundary point k = (0.5, 0.5, 0) (one valley, 0.26 eV lower). Here k is in the reciprocal axes of the conventional cell. Valleys with a barrier of under 15 meV between them count as one. Where two bands cross, the interpolation can make the crossing look like a valley.", "The sums count the calculated bands' states within 1.2 eV of the band edges, with BoltzTraP2's limit on the Fermi function's argument (fd._FD_XMAX) set to 60. For the second set, our script finds the mean squared velocity at each energy in bins of 0.005 meV, on up to eight randomly shifted k-meshes.", "BoltzTraP2 interpolated the bands from 224 k-points that symmetry leaves distinct, and misses further points near the edges by about 1 meV. The crystal's lattice planes lie up to 9.8 Å apart, so each k-point near a band edge was put on a line of 12 across the zone, at right angles to those planes. As a check, the sums were repeated with lines of half as many, and with a Fourier series that is smoother from one line to the next, each time with other random shifts. That changes the given tables of Seebeck coefficients and conductivities by 2% or less, with a coefficient's size taken as at least 86 μV/K and at most 500."]}, "run_times": {"this_property": ["r²SCAN single point, 2 runs (16 atoms): 16 s (16 k-points) and 19 s (72 k-points) on 4 vCPUs (AMD EPYC).", "r²SCAN single point with band energies, 2 runs (16 atoms, 16 k-points): 8 s (bands at 27 k-points) and 10 s (bands at 55 k-points) on 16 vCPUs (AMD EPYC).", "r²SCAN single point with band energies (16 atoms, 16 k-points, bands at 14 k-points): 25 s on 4 vCPUs (AMD EPYC).", "r²SCAN+SOC single point with band energies, 4 runs (16 atoms, 16 k-points): from 15 s (bands at 5 k-points) to 96 s (bands at 81 k-points) on 16 vCPUs (Intel Xeon), summing to 2.6 min.", "Gaussian-process model of a hybrid's correction to the bands, 3 runs: 1 s each on 4 vCPUs (AMD EPYC), summing to 3 s.", "HSE06+SOC single point with band energies, 2 runs (16 atoms, 8 k-points, light settings): 4.5 min (bands at 18 k-points) and 4.6 min (bands at 12 k-points) on 32 vCPUs (Intel Xeon).", "r²SCAN+SOC single point with band energies, 2 runs (16 atoms, 16 k-points, bands at 80 k-points): 2.0 to 3.2 min each on 16 vCPUs (Intel Xeon).", "BoltzTraP2, band interpolation and Boltzmann transport, 3 runs (16 atoms, 20 bands): from 19 s (224 irreducible k-points) to 22 s (116 irreducible k-points) on 4 vCPUs (AMD EPYC), summing to 60 s.", "BoltzTraP2, band interpolation and search for valleys (16 atoms, 20 bands, 70 irreducible k-points): 4 s on 4 vCPUs (AMD EPYC).", "Together these used 7.2 vCPU-hours."]}}